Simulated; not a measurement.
{"formula": "Co2Fe3W(PO4)6", "space_group": "R3", "property": "refractive index and optical absorption", "method": {"name": "r²SCAN+U by independent particles, moved to HSE06's gap, without excitons, local fields, phonons or spin–orbit coupling", "program": "dft", "known_error": "We have no test on magnets, and in our tests on 54 other crystals with direct gaps over 1.2 eV, it missed the refractive index measured below the gap by 3% on average."}, "notes": ["In a magnet one shift for all transitions is crude, and those within an ion's own shell, which colour many such crystals, are missing. If p, d or f levels of W form a band edge, spin–orbit coupling mixes them, which can brighten a weak or forbidden transition, though not one that parity forbids, and can shrink the spread between polarisations.", "Spin–orbit coupling, which is left out, may change the gap and this spectrum.", "The onsets share the error of HSE06's gap. In our tests on 44 magnetic insulators of 3d metals, HSE06 missed the measured gap, mostly an edge of absorption, by 0.7 eV on average, and was usually too wide.", "Coordinates of k are in the reciprocal axes of the conventional cell.", "The remaining notes are on the crystal's structure and ground state.", "The gap in r²SCAN+U may be too narrow, but a U on Mo or W can also open a gap in a crystal that is really a metal.", "The magnetic orders were compared without spin–orbit coupling, which is strong on W, and can change which is lowest.", "r²SCAN+U can choose the wrong magnetic order, or give one to a crystal that really has none."], "caution": "Some of these results are doubtful; see the notes after them.", "values": {"refractive_index_at_long_wavelengths": 1.88, "electronic_permittivity": 3.54, "refractive_index_at_589_nm": 2.01, "refractive_index_at_589_nm_by_polarisation": {"across c": 1.96, "along c": 2.1}, "birefringence_at_long_wavelengths": 0.024, "birefringence_at_589_nm": 0.139, "abbe_number": null, "onset_of_direct_absorption_at_1_per_μm_eV": 2.21, "onset_above_band_gap_eV": 0.21, "onset_of_direct_absorption_at_10_per_μm_eV": 3.33, "direct_absorption_at_589_nm_per_μm": 0.7, "efficiency_of_an_ideal_solar_cell_0.5_μm_thick_by_direct_absorption_percent": 9.3}, "structure": {"cell": {"a": 8.596, "c": 20.581}, "sites": [["Co", "3a", 0, 0, -0.0024], ["Co", "3a", 0, 0, 0.4952], ["Fe", "3a", 0, 0, 0.1394], ["Fe", "3a", 0, 0, 0.3503], ["Fe", "3a", 0, 0, 0.6386], ["W", "3a", 0, 0, 0.8506], ["P", "9b", 0.0046, 0.7093, 0.2439], ["P", "9b", 0.0351, 0.3671, 0.4093], ["O", "9b", -0.0012, 0.8016, 0.3055], ["O", "9b", 0.0088, 0.1987, 0.8054], ["O", "9b", 0.0129, 0.833, 0.916], ["O", "9b", 0.0187, 0.1834, 0.4207], ["O", "9b", 0.1408, 0.6747, 0.8495], ["O", "9b", 0.1437, 0.466, 0.3507], ["O", "9b", 0.1676, 0.4839, 0.7364], ["O", "9b", 0.1676, 0.6829, 0.2367]], "relaxed_in": "r²SCAN+U (U = 2.3 eV on Co, 2.5 eV on Fe and 3 eV on W)", "starting_structure": "a calculated one from the Materials Project"}, "ground_state": {"method": "r²SCAN+U", "program": "dft", "energy_above_hull_meV_per_atom": 25, "magnetic_order": "ferrimagnetic"}, "notes_on_the_results": {"notes": ["Every transition is moved up by 0.07 eV, which makes the least direct gap 2.02 eV, as in HSE06. That is also its band gap, to within 0.02 eV.", "The transition across r²SCAN+U's least direct gap, at the zone-boundary point k = (0, 0.5, 1), is forbidden or nearly so: its Kane energy 2|p|²/m is under 0.01 eV. No transition at that point up to 3.0 eV higher has a mean Kane energy of 1 eV.", "Some polarisation reaches 1 per μm at 2.09 eV, but from 2.34 to 2.98 eV none does, and only at 3.15 eV do they all. By axis, it is first reached at 2.99 eV across c and 2.09 eV along c. In between, the strongest absorption falls back to 0.00 per μm, at 2.82 eV.", "Up to 9 eV, the mean ε₂, smoothed by 0.1 eV, has peaks of 0.35 at 2.3 eV, 2.1 at 3.6 eV and 2.4 at 4.4 eV.", "Light of 589 nm lies above the direct gap, so the index there is the real part of a complex one, which we haven't tested and which can change fast with the wavelength. The mean index rises by 0.0317 from 656 to 486 nm, for an Abbe number of 31.7, which doesn't count, since the crystal absorbs at or near those wavelengths.", "Sunlight (AM1.5G) offers 14.5 mA/cm² above the band gap of 2.00 eV, of which a film 500 nm thick on a mirror, with no reflection at its front, absorbs 6.0. With only the radiative loss of a perfect absorber with that gap, a film's efficiency would be 9.3%.", "The order of its spins splits polarisations that the given structure makes alike, so the spread of the onsets is unsure, and the birefringence may owe something to that order.", "A weaker band lies below the main absorption, and the onset at 1 per μm may be either's.", "HSE06 can hold up moments and open a false gap in a compound of a 4d or 5d metal that is really a metal, as many ruthenates and molybdates are.", "The remaining notes are on the crystal's structure and ground state.", "The ground state's band edges weren't searched for again with spin–orbit coupling, so its gap with that may be too wide."]}, "run_times": {"this_property": ["HSE06 single point with band energies, 2 runs (36 atoms, 3×3×3 k-mesh, bands at 10 k-points, spin-polarised): 2.5 to 4.5 min each on 32 vCPUs.", "PBEsol+U single point, 2 runs (36 atoms, 8 k-points, spin-polarised): 45 to 56 s each on 4 vCPUs (Intel Xeon).", "PBEsol+U search for the lowest filling of the orbitals (36 atoms, 8 k-points, spin-polarised, light settings): 10 min on 4 vCPUs (Intel Xeon).", "r²SCAN+U single point with independent-particle optics (36 atoms, 90 k-points, 45-point k-mesh for the optics, 266 bands, k·p interpolation between the k-points, spin-polarised): 3.4 min on 16 vCPUs (AMD EPYC).", "r²SCAN+U single point with independent-particle optics (36 atoms, 90 k-points, 1 k-point for the optics, 80 empty bands, spin-polarised): 5.6 min on 16 vCPUs (AMD EPYC).", "Together these used 6.9 vCPU-hours."]}}